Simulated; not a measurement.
{"formula": "Mg3In6Ga2", "space_group": "I4/mmm", "property": "Bader charges", "method": {"name": "r²SCAN, with Bader's analysis of the density", "program": "our DFT code", "known_error": "In our tests on over 100 crystals, our DFT code's and VASP's mean charges of an element differed by 0.01 e in the median, and by about 0.3 e at most, in perchlorates, where our DFT code's match a calculation with all the electrons."}, "notes": ["Sites are numbered by element in the order of the structure's list, and are given only where an element's atoms differ by 0.05 e or more.", "A Bader charge is not an oxidation state: in a salt it's usually smaller, and in an alloy it also counts how the atoms share the space.", "Our own script averages the atoms' charges, and gives any maximum of the density on a bond between two like atoms of a non-metal or metalloid to those atoms.", "Electrons between the atoms, as in an electride, count as an atom's unless the density has a maximum there."], "structure": {"cell": {"a": 4.308, "c": 28.829}, "sites": [["Mg", "2a", 0, 0, 0], ["Mg", "4e", 0, 0, 0.162], ["In", "4e", 0, 0, 0.2646], ["In", "8g", 0, 0.5, 0.0758], ["Ga", "4e", 0, 0, 0.3572]], "relaxed_in": "r²SCAN", "starting_structure": "a calculated one from the Alexandria database"}, "values": {"mean_charges_e": {"Mg": 1.48, "In": -0.43, "Ga": -0.94}, "charges_of_unlike_sites_e": {"In1": -0.35, "In2": -0.47}, "mean_basin_volumes_Å3": {"Mg": 8.6, "In": 30.8, "Ga": 28.5}}, "ground_state": {"method": "r²SCAN", "program": "our DFT code", "energy_above_hull_meV_per_atom": 82, "magnetic_order": "none"}, "run_times": {"this_property": ["Our DFT code, r²SCAN single point with Bader charges (11 atoms, 324 k-points): 42 s on 4 vCPUs (Intel Xeon)."]}}